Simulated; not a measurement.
{"material": "amorphous Hf₅₂Lu₃₅Al₁₃ oxide", "family": "amorphous high-κ oxides", "design": {"base": "Hf", "second": "Al", "second_percent": 13, "third": "Lu", "third_percent": 35, "fourth": null, "fourth_percent": 0, "nitrogen": 0}, "nominal_atomic_percent": {"Al": 4.71, "Hf": 18.84, "Lu": 12.68, "O": 63.77}, "method": "One cell of this glass, which learned potentials quenched from the melt and DFT then relaxed. One cell's values scatter about the glass's. Springs kept the hot anions from pairing. So fast a quench leaves more disorder than a real glass has, and the composition may really crystallise or unmix. VASP then calculated the cells in r²SCAN+rVV10 at one k-point, without spin. A cell counts as relaxed if no force is over 0.15 eV/Å. A learned potential proposes how the ions follow a strain or a field, and directions in which it slides are pinned. That can leave one cell's modulus a fifth too high. The moduli are Voigt's averages, an upper bound. Neighbours are counted within 1.32 times the cation's usual distance to its three nearest anions, and their means are over the cations. The mean bond length averages each kind of bond's median. The formation energy is from the elements' crystals and molecules, whose runs had their own cutoff and k-meshes, with no correction. The electrons' responses are plain r²SCAN's. The spectrum is of independent electrons on a finer mesh, with the empty bands raised by HSE06's shift. Tauc's line is fitted where α is 30,000 to 200,000 per cm, and no gap is given where it ends well below the cells' lowest transitions. The index is at 633 nm, from ε∞ in a finite field, with that spectrum's dispersion.", "check_against_measurements": {"summary": "Against measurements on dense films and bulk glasses of oxides and oxynitrides, this method's mean error, and its root-mean-square error in a change, were: density 1% low and 5% (45 cases); Young's modulus 18% low and 21% (29 cases); index 1% high and 3% (34 cases); dielectric constant κ 3% low and 37% (76 cases); Tauc gap 13% low and 23% (31 cases, and 1 with no value). Over amorphous materials of all sorts, they were 1% high and 2% for 50 bond lengths, and 1% high and 13% for 53 coordination numbers. No formation energy or thermal conductivity was compared.", "properties": {"density": {"bar": "met", "least_change_taken_as_resolved": "12%"}, "Young's modulus": {"bar": "missed, with an error in a change of 21% (23% among films), against a bar of 11% and 64% for predicting no change", "least_change_taken_as_resolved": "26%"}, "refractive index": {"bar": "missed, with an error in a change of 4.1% among films, against a bar of 3.5% and 19% for predicting no change", "least_change_taken_as_resolved": "7%"}, "dielectric constant κ": {"bar": "missed, with an error in a change of 37% (45% among films), against a bar of 15% and 90% for predicting no change", "least_change_taken_as_resolved": "57%"}, "Tauc gap": {"bar": "missed, with an error in a change of 23%, against a bar of 9% and 39% for predicting no change", "least_change_taken_as_resolved": "26%"}, "mean bond length": {"bar": "missed, with an error in a change of 2.7% among films, against a bar of 2% and 22% for predicting no change", "least_change_taken_as_resolved": "4%"}, "mean coordination number": {"bar": "missed, with an error in a change of 13% (15% among films), against a bar of 10% and 69% for predicting no change", "least_change_taken_as_resolved": "17%"}}}, "atoms_in_the_cell": {"Al": 4, "Hf": 19, "Lu": 12, "O": 62}, "density_g_per_cm3": 9.245, "youngs_modulus_gpa": 166.559, "mean_coordination": 6.4, "mean_bond_length_angstrom": 2.142, "formation_energy_ev_per_atom": -3.738, "static_dielectric_constant": 17.725, "refractive_index": 2.046, "tauc_gap_ev": 5.356, "bulk_modulus_gpa": 125.055, "shear_modulus_gpa": 65.163, "electronic_dielectric_constant": 4.073, "hse06_gap_between_levels_at_gamma_ev": 5.08, "failures": [], "structure_from_the_learned_potential": {"cubic_cell_side_angstrom": 10.61, "positions_angstrom": {"Al": [[8.304, 2.533, 1.955], [9.268, 2.638, 6.163], [9.318, 6.047, 8.81], [2.596, 10.33, 3.729]], "Hf": [[0.129, 7.67, 3.627], [7.973, 2.887, 9.29], [5.742, 5.064, 1.547], [10.249, 4.692, 1.315], [3.022, 0.229, 6.621], [8.582, 10.052, 8.997], [4.796, 2.37, 9.393], [5.839, 5.26, 5.153], [2.007, 5.399, 9.119], [5.028, 2.15, 3.014], [10.574, 10.367, 1.099], [5.458, 9.049, 8.955], [0.885, 5.399, 6.087], [2.883, 7.628, 0.847], [6.74, 10.543, 0.888], [0.173, 10.16, 5.776], [6.424, 5.748, 8.754], [0.871, 2.156, 8.908], [3.473, 3.852, 6.758]], "Lu": [[5.162, 8.523, 3.342], [6.169, 2.069, 6.11], [7.92, 10.184, 3.851], [8.441, 7.615, 0.899], [3.433, 7.737, 6.416], [8.711, 5.005, 4.309], [2.667, 3.411, 0.922], [0.884, 2.534, 3.83], [1.001, 9.21, 8.865], [2.857, 5.671, 3.381], [3.53, 0.161, 0.817], [7.937, 8.134, 6.375]], "O": [[0.587, 1.313, 2.071], [1.685, 9.009, 6.709], [5.367, 4.678, 7.109], [2.559, 1.666, 9.938], [3.761, 9.734, 5.025], [9.455, 2.341, 7.921], [2.332, 4.188, 5.062], [4.461, 6.742, 2.089], [4.504, 6.668, 4.813], [1.301, 0.645, 7.638], [10.417, 0.614, 9.807], [9.445, 6.175, 2.525], [7.036, 8.932, 2.183], [9.997, 6.433, 5.156], [2.959, 5.522, 0.349], [1.501, 3.619, 7.559], [0.217, 5.981, 7.963], [2.743, 5.82, 7.191], [3.253, 9.215, 2.445], [7.41, 6.136, 5.82], [10.348, 3.81, 5.411], [3.889, 9.543, 7.833], [4.164, 4.1, 2.506], [0.879, 3.925, 10.236], [8.33, 0.77, 1.993], [1.485, 6.997, 2.238], [1.045, 9.46, 3.988], [8.212, 4.705, 8.466], [9.741, 8.889, 2.215], [4.372, 8.742, 0.051], [9.746, 8.854, 10.165], [6.703, 5.437, 3.264], [7.191, 9.053, 10.214], [6.133, 3.923, 9.996], [9.778, 9.45, 7.483], [6.476, 2.14, 8.211], [4.88, 3.327, 4.959], [1.779, 0.902, 5.098], [8.007, 7.153, 8.422], [5.235, 7.244, 8.058], [9.576, 1.142, 5.252], [5.285, 0.24, 2.17], [7.013, 9.743, 7.706], [9.37, 8.962, 4.924], [9.706, 6.057, 10.519], [9.447, 3.447, 2.922], [1.679, 9.562, 0.408], [8.894, 3.351, 0.477], [6.648, 3.103, 2.105], [5.241, 0.375, 9.936], [1.795, 6.847, 4.896], [4.494, 2.306, 0.8], [2.033, 7.402, 9.511], [6.624, 6.289, 0.155], [6.367, 1.134, 4.275], [7.744, 3.371, 5.627], [4.067, 1.891, 7.201], [3.588, 3.979, 8.957], [6.623, 8.864, 4.889], [1.33, 4.197, 2.427], [3.086, 1.358, 2.938], [7.858, 0.992, 10.099]]}}, "structure_relaxed_by_dft": {"cubic_cell_side_angstrom": 10.578, "positions_angstrom": {"Al": [[8.297, 2.524, 1.941], [9.221, 2.65, 6.149], [9.295, 6.045, 8.788], [2.617, 10.31, 3.725]], "Hf": [[0.136, 7.668, 3.626], [7.938, 2.904, 9.271], [5.694, 5.006, 1.503], [10.216, 4.699, 1.329], [3.016, 0.214, 6.624], [8.561, 10.063, 8.962], [4.765, 2.366, 9.368], [5.818, 5.182, 5.128], [2.01, 5.35, 9.115], [5.031, 2.129, 3.008], [10.535, 10.374, 1.104], [5.452, 9.03, 8.93], [0.879, 5.413, 6.085], [2.88, 7.58, 0.84], [6.711, 10.538, 0.878], [0.192, 10.154, 5.764], [6.399, 5.727, 8.702], [0.85, 2.152, 8.878], [3.453, 3.818, 6.731]], "Lu": [[5.152, 8.474, 3.333], [6.154, 1.953, 6.097], [7.951, 10.12, 3.788], [8.393, 7.599, 0.883], [3.449, 7.695, 6.412], [8.674, 5.02, 4.304], [2.581, 3.284, 0.991], [0.864, 2.536, 3.862], [1.0, 9.156, 8.845], [2.845, 5.648, 3.358], [3.509, 0.134, 0.796], [7.937, 8.106, 6.361]], "O": [[0.659, 1.413, 1.953], [1.683, 8.981, 6.663], [5.332, 4.662, 7.088], [2.545, 1.647, 9.889], [3.786, 9.714, 5.019], [9.405, 2.311, 7.897], [2.305, 4.169, 5.048], [4.447, 6.696, 2.071], [4.499, 6.61, 4.79], [1.274, 0.645, 7.601], [10.362, 0.63, 9.784], [9.41, 6.183, 2.533], [6.998, 8.903, 2.15], [9.947, 6.467, 5.181], [2.951, 5.452, 0.382], [1.475, 3.611, 7.543], [0.23, 5.986, 7.956], [2.733, 5.79, 7.169], [3.235, 9.168, 2.447], [7.362, 6.1, 5.815], [10.292, 3.839, 5.427], [3.831, 9.503, 7.874], [4.156, 4.059, 2.527], [0.859, 3.89, 10.221], [8.38, 0.76, 1.944], [1.46, 6.982, 2.209], [1.042, 9.483, 3.945], [8.196, 4.71, 8.425], [9.688, 8.9, 2.234], [4.38, 8.707, 0.061], [9.71, 8.858, 10.148], [6.673, 5.348, 3.233], [7.175, 9.059, 10.168], [6.104, 3.923, 9.974], [9.752, 9.439, 7.455], [6.447, 2.158, 8.194], [4.855, 3.243, 4.965], [1.811, 0.907, 5.091], [7.986, 7.16, 8.416], [5.232, 7.239, 7.998], [9.601, 1.189, 5.204], [5.261, 0.227, 2.174], [6.98, 9.771, 7.661], [9.375, 8.943, 4.919], [9.693, 6.049, 10.488], [9.417, 3.429, 2.931], [1.663, 9.523, 0.403], [8.858, 3.381, 0.479], [6.63, 3.035, 2.048], [5.229, 0.372, 9.904], [1.787, 6.849, 4.872], [4.485, 2.3, 0.8], [2.068, 7.36, 9.483], [6.592, 6.28, 0.14], [6.438, 1.126, 4.209], [7.682, 3.351, 5.628], [4.051, 1.862, 7.21], [3.574, 3.972, 8.905], [6.627, 8.837, 4.866], [1.299, 4.219, 2.468], [3.075, 1.361, 2.922], [7.82, 1.026, 10.072]]}}, "run_times": ["melt and quench on the learned potential PET-MAD-S 1.6 (with VASP's single points, to correct its pressure), 5 runs (102 atoms): 9,421 to 22,296 s each on 4 vCPUs (AMD EPYC).", "r²SCAN+rVV10 relaxation in VASP, 6 runs (97 to 102 atoms): 1,246 to 6,004 s each on 16 vCPUs (AMD EPYC, Intel Xeon).", "r²SCAN response to a field in VASP, 4 runs (97 to 102 atoms): 1,872 to 3,691 s each on 16 vCPUs (AMD EPYC, Intel Xeon).", "r²SCAN+rVV10 force constants in VASP, 4 runs (97 to 102 atoms): 926 to 1,792 s each on 16 vCPUs (AMD EPYC, Intel Xeon).", "r²SCAN+rVV10 elastic constants in VASP, 6 runs (97 to 102 atoms): 1,351 to 2,890 s each on 16 vCPUs (AMD EPYC, Intel Xeon).", "HSE06 levels in VASP, 4 runs (97 to 102 atoms): 442 to 764 s each on 16 vCPUs (AMD EPYC).", "r²SCAN optical spectrum in VASP, 4 runs (97 to 102 atoms): 1,281 to 2,428 s each on 16 vCPUs (AMD EPYC, Intel Xeon).", "melt and quench on the learned potential PET-MAD-S 1.6 (97 atoms): 11,034 s on 4 vCPUs (AMD EPYC)."]}